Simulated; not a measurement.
{"step": "cyclo[CH(SiI3)CHCHCHCH]* → (Cp)* + SiI3*", "abbreviations": {"Cp": "cyclopentadienyl, C5H5"}, "face": "C54-TiSi₂(131)", "about": "Part of a network of reactions for the thermal atomic layer deposition of TiSi2 on itself. The slab was cut from the crystal at rev-vdW-DF2's lattice (a = 4.805, b = 8.267, c = 8.541 Å), and is 7.5 Å thick, with its lowest 50% of atoms held and Si and Ti outermost. In rev-vdW-DF2 its surface energy is 10% above that of the lowest face that was tried, (111), at chemical potentials midway between those of the film's equilibria with its two neighbouring solids. In rev-vdW-DF2's tests of this slab with Cl, CO and an adatom, a finer k-mesh than the energies' moved an energy of adsorption by up to 0.01 eV (0.8%), a wider cell (where the site was the same) by 0.008 eV (0.5%), and more held layers by 0.01 eV (0.7%), where the percentages are of those energies' mean size. By rev-vdW-DF2's static energies this ending would take up more Si even at the film's Si-poor limit, so a lone fragment here binds to a face that would probably be partly covered. The film is taken to be this form of the crystal, though it may grow in another, or be amorphous.", "method": "Plane-wave PAW DFT in our DFT code. rev-vdW-DF2 made the structures and vibrations, from starts that learned potentials proposed, and r²SCAN+rVV10, optB88-vdW and RPBE are single points on those structures. optB88-vdW is close kin to rev-vdW-DF2, so their agreement shows little, and RPBE has no dispersion, so it binds large fragments too weakly. A star marks what is adsorbed. Each fragment is alone in its cell on a clean face, where a film that grows is crowded and rough. Energies are electronic, with no zero-point energy unless they say so. The slab is Ti24Si48, with its lowest 36 atoms held, in a cell of 1.11 nm² by 27.5 Å, with a dipole correction. Its k-mesh is 2×2 shifted for structures and 3×3 shifted for energies, which are extrapolated from a Gaussian smearing of 0.2 eV. Each energy had a search for lower electronic states. rev-vdW-DF2's also tested for a magnet, and the other methods have spin only where it found one. Wavenumbers are with the slab held still, so by the reduced mass the stretch of a bond to one of its atoms is too low, by up to about half where that atom is much the lighter. Reactants and products are each at their lowest found, and apart, from runs that aren't among those timed here. For a metal complex that any cycle doses, a whole silane, H2, O2, O3 and N2O, that is only among the forms in which it lands from the gas. Free molecules and solids were relaxed in rev-vdW-DF2 too, in cells and meshes of their own, and each method has one cutoff for them and the slab. Atoms count as bonded within 1.22 times the sum of their covalent radii plus 0.1 Å, and hollows of different stacking aren't told apart.", "search": "The learned potential PET-MAD began 18 scans and 40 guesses with the bonds half made, and refined the lowest, which it also tried at 24 other places. Another learned potential climbed from 32 copies of the lowest tops. DFT tried 4 of the lowest paths, and a lower one may exist. Moves between sites and conformers are taken to be faster than the step. One calculator jumped between all these structures, which is the likely cause of any warning on its trajectory's energy.", "known_errors": ["Against 15 barriers of small molecules on Ru, Rh, Ir and NiAl, derived from measurements (three are those of functionals that match molecular beams, one of them RPBE), the mean absolute error was 0.41 eV (46% of the mean size) in rev-vdW-DF2, 0.50 (55%) in r²SCAN+rVV10, 0.35 (39%) in optB88-vdW and 0.16 (18%) in RPBE. On average rev-vdW-DF2 put the 7 from the gas 0.56 eV (77%) too low, the 5 splittings on the surface 0.29 eV (31%) too low and the 3 recombinations 0.28 eV (22%) too high. In rev-vdW-DF2, 29 differences between them of over 0.2 eV (0.87 on average) were 58% off, and 86% had the right sign. So rev-vdW-DF2 missed our pass mark (0.2 eV and 25%, with differences under 50% off and 85% right in sign). RPBE met it. Trends between faces are barely tested. No measured case had a halogen, a precursor or a large ligand, or was on Mo or a silicide.", "A random 162 steps were searched again on PET-MAD alone, about three times as hard and from another seed. In rev-vdW-DF2 its top was over 0.1 eV lower (about 14% of a typical barrier) in 24, and that much higher in 11. Only 10 of the lower ones were converged saddles that lead to the products, and those were at most 0.5 eV lower.", "As a test of the program alone, VASP made r²SCAN+rVV10 single points on the same structures for 1099 steps of smaller fragments without spin. Its barriers differed from our DFT code's by a mean 0.004 eV (0.6% of their mean size), and by at most 0.03."], "outcome": "The top is a saddle that was converged on DFT's forces, with a negative curvature along its mode. DFT relaxations from its two sides gave the structures before and after it. Those could stop at 0.05 eV/Å, so either may be a shelf and no true minimum.", "top_above_the_reactants_eV": {"rev-vdW-DF2": 0.1, "r²SCAN+rVV10": 0.2, "optB88-vdW": 0.06, "RPBE": 0.02, "range": "0.18 eV, of values near zero (0.14 eV without RPBE)"}, "top_above_the_free_molecule_eV": {"rev-vdW-DF2": -2.29, "r²SCAN+rVV10": -2.09, "optB88-vdW": -2.34, "RPBE": -0.47, "range": "1.87 eV, 104% of their mean size (0.25 eV without RPBE)", "signs": "agree"}, "reaction_energy_eV": {"rev-vdW-DF2": -2.49, "r²SCAN+rVV10": -2.52, "optB88-vdW": -2.44, "RPBE": -2.3, "range": "0.22 eV, 9% of their mean size (0.08 eV without RPBE)", "signs": "agree"}, "rates": {"about": "By transition-state theory, at kT/h over the highest in free energy of the top and the two sides, with no tunnelling, diffusion or count of equivalent paths. Where two fragments meet, a constant is per site, and is to be multiplied by both coverages. The adsorbate's atoms vibrate harmonically on a rigid slab, with imaginary modes and those under 50 cm⁻¹ raised to that, which understates the entropy of what is loosely bound.", "°C": [200, 300, 400], "forward": {"rev-vdW-DF2_zero_point_change_to_the_top_eV": 0.0, "rev-vdW-DF2_prefactor_over_the_top_at_300_°C_per_s": "8.2e+12", "log10_rate_constant_per_s": {"rev-vdW-DF2": [11.8, 12.0, 12.2], "r²SCAN+rVV10": [10.8, 11.2, 11.5], "optB88-vdW": [12.2, 12.4, 12.5], "RPBE": [12.6, 12.7, 12.8], "range": [1.8, 1.5, 1.3], "range_without_RPBE": [1.4, 1.2, 1.0]}}, "backward": {"rev-vdW-DF2_zero_point_change_to_the_top_eV": -0.04, "rev-vdW-DF2_prefactor_over_the_top_at_300_°C_per_s": "1.4e+12", "log10_rate_constant_per_s": {"rev-vdW-DF2": [-15.0, -10.3, -7.0], "r²SCAN+rVV10": [-16.4, -11.4, -7.9], "optB88-vdW": [-14.1, -9.6, -6.3], "RPBE": [-12.2, -7.9, -4.9], "range": [4.2, 3.5, 3.0], "range_without_RPBE": [2.3, 1.8, 1.6]}}, "from_the_gas": {"about": "Of an ideal gas that is trapped at every collision, and then either leaves or takes this step, on 15 sites a nm².", "collisions_per_site_and_s_at_10_Pa": [3700.0, 3400.0, 3100.0], "log10_chance_per_collision": {"rev-vdW-DF2": [0.0, 0.0, 0.0], "r²SCAN+rVV10": [0.0, 0.0, 0.0], "optB88-vdW": [0.0, 0.0, 0.0], "RPBE": [-1.8, -2.5, -3.0], "range": [1.8, 2.5, 3.0], "range_without_RPBE": [0.0, 0.0, 0.0]}}}, "in_rev-vdW-DF2": {"apart": {"cyclo[CH(SiI3)CHCHCHCH]*": "I to 1 Ti; C to 1 Ti (×4)", "(Cp)*": "C to 1 Ti (×5)", "SiI3*": "I to 1 Ti (×2); Si to 1 Si and 2 Ti"}, "along_the_path": {"before": {"eV_against_the_top_on_the_structures_mesh": -0.11, "parting_Si2–C5_Å": 1.97, "bonded": "I to 1 Ti; C to 1 Ti (×4)"}, "top": {"eV_against_the_top_on_the_structures_mesh": 0.0, "parting_Si2–C5_Å": 2.29, "bonded": "I to 1 Ti; C to 1 Ti (×5)"}, "after": {"eV_against_the_top_on_the_structures_mesh": -1.19, "parting_Si2–C5_Å": 4.23, "bonded": "I to 2 Si and 1 Ti; I to 1 Ti (×2); C to 1 Ti (×5)"}}, "at_the_top": {"bonds_to_the_slab_Å": {"I3–Ti(s)": [2.77], "C5–Ti(s)": [2.58], "C7–Ti(s)": [2.46], "C9–Ti(s)": [2.41], "C11–Ti(s)": [2.35], "C13–Ti(s)": [2.34]}, "own_bonds_Å": {"I1–Si2": 2.55, "Si2–I3": 2.77, "Si2–I4": 2.52, "Si2–C5": 2.29, "C5–C7": 1.45, "C7–C9": 1.42, "C9–C11": 1.41, "C5–C13": 1.46, "C11–C13": 1.44}, "bader_charge_e": -0.89, "bader_charges_e": {"I1": -0.41, "Si2": 0.98, "I3": -0.42, "I4": -0.39, "C5": -0.23, "C7": -0.16, "C9": -0.12, "C11": -0.15, "C13": -0.24}, "work_function_eV": {"clean": 4.38, "with_it": 4.95}, "d_band_centre_of_the_bonded_atoms_when_clean_eV": 0.95, "largest_move_of_a_slab_atom_Å": 0.24, "wavenumbers_cm-1": "70i 12 19 22 33 43 54 63 86 91 119 162 197 231 270 282 295 337 527 581 766 778 786 820 834 876 949 970 1025 1041 1049 1077 1211 1278 1320 1381 1391 2844 3000 3120 3127 3140", "structure_Å": "I1 0.00 0.00 4.00; Si2 -1.37 2.14 3.99; I3 -3.73 1.38 2.76; I4 -1.90 2.82 6.36; C5 -0.64 3.35 2.19; H6 -1.43 2.79 1.65; C7 -0.76 4.80 2.31; H8 -1.68 5.33 2.53; C9 0.55 5.34 2.42; H10 0.78 6.38 2.64; C11 1.49 4.30 2.23; H12 2.57 4.40 2.34; C13 0.77 3.09 1.96; H14 1.22 2.08 1.98; Ti(s) -3.25 1.32 0.03; Ti(s) 0.41 4.54 0.16"}}, "notes": ["cyclo[CH(SiI3)CHCHCHCH]* is taken as it lands from the gas, with no full bond from its Si to the slab. A form with one may be much lower, and may be the one in which it lands on another face."], "doubts": ["Some of these results are doubtful; see the notes after them."], "notes_on_the_results": {"doubts": ["On PET-MAD the molecule broke as it landed in 16 of 112 tries, so it probably also has a faster way to split than this one."]}, "run_times": ["a search for a fragment's poses with the learned potential PET-MAD (86 atoms): 796 s on 16 vCPUs (Intel Xeon).", "a search for a step's saddles with the learned potential PET-MAD (86 atoms): 1,215 s on 16 vCPUs (Intel Xeon).", "rev-vdW-DF2 search for a saddle and its ends in our DFT code, with the learned potential PET-MAD choosing the steps, 2 runs (86 atoms): 547 to 2,263 s each on 16 vCPUs (AMD EPYC, Intel Xeon).", "rev-vdW-DF2 relaxation of a slab in our DFT code (72 atoms): 31 s on 16 vCPUs (AMD EPYC).", "rev-vdW-DF2 single point on a slab in our DFT code, with a search for lower electronic states, 3 runs (72 to 86 atoms): 82 to 1,055 s each on 16 vCPUs (AMD EPYC, Intel Xeon).", "r²SCAN+rVV10 single point on a slab in our DFT code, with a search for lower electronic states, 2 runs (72 to 86 atoms): 293 to 378 s each on 16 vCPUs (Intel Xeon).", "optB88-vdW single point on a slab in our DFT code, with a search for lower electronic states, 2 runs (72 to 86 atoms): 39 to 57 s each on 16 vCPUs (AMD EPYC, Intel Xeon).", "RPBE single point on a slab in our DFT code, with a search for lower electronic states, 2 runs (72 to 86 atoms): 40 to 55 s each on 16 vCPUs (AMD EPYC).", "searches for saddles and their ends with a learned potential, and not DFT (86 atoms): 26 s on one shared H100.", "rev-vdW-DF2 force constants of an adsorbate by finite differences in our DFT code, 3 runs (86 atoms): 584 to 1,180 s each on 16 vCPUs (Intel Xeon)."]}